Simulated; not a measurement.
{"formula": "Bi2FeGaO6", "space_group": "P2_1/c", "property": "magnetic ordering temperature, exchange couplings and magnons", "method": {"name": "r²SCAN+U (U = 2.5 eV on Fe) fit to collinear orders' energies, with a classical Monte Carlo", "program": "The DFT code and UppASD 6.0.2", "known_error": "On oxides and fluorides with a U it was mostly too low, and came within a quarter of the measured ordering temperature for 7 of 9 in our first test but only 1 of 11 in a second, where it gave 0.1 to 2 times the measured one, and it was far too high for a ferromagnetic iodide."}, "notes": ["The couplings are from the energies of collinear orders, with the relaxed crystal held. 17 runs were made, in cells of up to 40 atoms. The k-meshes have 18 to 36 points.", "The Curie–Weiss temperature is much rougher than an ordering temperature, and can have the wrong sign where couplings compete.", "A coupling's neighbours are the number of such pairs that an atom of its first site has, on average.", "With the same couplings, quantum spins S would have mean-field and Curie–Weiss temperatures (S + 1)/S times as large as these classical ones.", "With a U the couplings and magnons may still be too strong. Classical spins order too low, which can hide that in the temperature.", "The values leave out spin–orbit coupling.", "The remaining notes are on the crystal's structure and ground state.", "In our tests on oxides, the gap in r²SCAN with a U missed measured ones by 0.5 eV on average, and was about as often too wide as too narrow.", "With spin–orbit coupling a gap in r²SCAN+U is usually too narrow, so it needn't be nearer the real one than the gap without.", "r²SCAN+U can choose the wrong magnetic order, or give one to a crystal that really has none."], "caution": "The crystal's structure or ground state is in some doubt; see the notes after the results.", "structure": {"cell": {"a": 5.424, "b": 5.626, "c": 9.482, "beta": 124.83}, "sites": [["Bi", "4e", 0.2418, 0.0481, 0.7495], ["Fe", "2a", 0, 0, 0], ["Ga", "2d", 0.5, 0, 0.5], ["O", "4e", 0.1551, 0.1979, 0.4562], ["O", "4e", 0.2612, 0.7032, 0.4554], ["O", "4e", 0.3451, 0.0259, 0.2526]], "relaxed_in": "r²SCAN+U (U = 2.5 eV on Fe)", "starting_structure": "a calculated one from the Alexandria database"}, "values": {"neel_temperature_K": null, "mean_field_temperature_K": 34, "curie_weiss_temperature_K": -93, "model_keeps_the_order": true, "magnon_bandwidth_meV": 6.7, "fastest_magnon_speed_km_per_s": 4.0, "mean_spins_with_what_they_induce_μB": {"Fe": 5.0}, "chief_couplings": [{"pair": "Fe–Fe", "distance_Å": 5.42, "neighbours": 2, "spins": "opposed", "J_meV": -1.52}, {"pair": "Fe–Fe", "distance_Å": 5.51, "neighbours": 4, "spins": "half opposed", "J_meV": -2.13}, {"pair": "Fe–Fe", "distance_Å": 5.51, "neighbours": 4, "spins": "half opposed", "J_meV": -1.89}, {"pair": "Fe–Fe", "distance_Å": 5.63, "neighbours": 2, "spins": "opposed", "J_meV": -2.65}, {"pair": "Fe–Fe", "distance_Å": 7.78, "neighbours": 2, "spins": "parallel", "J_meV": 0.06}, {"pair": "Fe–Fe", "distance_Å": 7.82, "neighbours": 2, "spins": "parallel", "J_meV": 0.15}]}, "ground_state": {"method": "r²SCAN+U", "program": "dft", "energy_above_hull_meV_per_atom": 57, "magnetic_order": "antiferromagnetic"}, "notes_on_the_results": {"notes": ["They are fitted to E = −Σ J e·e over pairs of unit vectors, so a positive J favours parallel spins. There are 6 couplings, out to 7.8 Å, which take in those of longer bonds. The fit has no separate term for one bond within that reach, at 7.82 Å, so its coupling is either missing or taken in by others. The fit misses the energies by 0.06 meV per spin, where those energies span 16 meV per spin.", "All of one atom's couplings add up to: Fe +8.77 meV. In such a sum each counts as positive where it favours this order. In the model, parallel spins lie 16 meV per spin above this order, with the structure held.", "In the model this order is stable against every small turn, so no spiral, canting or other order lies lower.", "In a classical Monte Carlo (UppASD) it orders at 13 K, against 34 K in mean field. In one direction the order has next to no stiffness, so the Monte Carlo's figure depends much on the shape of the sample that was simulated, and isn't given as a value.", "The magnons are from linear spin-wave theory without anisotropy. The lowest branch's long waves travel at up to 0.39 km/s. Another branch, with little or no gap, reaches 4.0 km/s, by the same theory in our own scripts. The second is taken as the magnons' speed.", "The remaining notes are on the crystal's structure and ground state.", "Another structure of this formula, one from the Materials Project in space group P1, lies 35 meV per atom below the crystal.", "The ground state's band edges weren't searched for again with spin–orbit coupling, so its gap with that may be too wide."]}, "run_times": {"this_property": ["r²SCAN+U single point, 16 runs (spin-polarised): from 9 s to 33 s (both of those: 40 atoms, 24 k-points) on 16 vCPUs, summing to 4.8 min.", "r²SCAN+U single point (20 atoms, 36 k-points, spin-polarised): 12 s on 4 vCPUs (AMD EPYC).", "UppASD, classical Heisenberg Monte Carlo temperature scan with the model's ground state and spin waves (4 spins and 32 couplings per cell, supercells of some thousands of spins): 25 s on 16 vCPUs (AMD EPYC).", "Together these used 83 vCPU-minutes."]}}